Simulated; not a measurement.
{"formula": "KLiMgS2", "space_group": "C2/m", "property": "relaxed structure and formation energy", "method": {"name": "r²SCAN", "program": "dft", "known_error": "On compounds other than oxides and halides in our tests, it missed measured formation enthalpies by 0.06 eV per atom and volumes by 1.6% on average. Its competing phases and elements may have used any of our builds. Put on one zero, their energies agreed within 0.13 meV per atom in nine of ten, but about one magnetic run in fifty ended in another state."}, "notes": ["A learned potential took the relaxation's first steps, and DFT finished it. No distortion of lower symmetry was looked for, except any that an order of spins or orbitals brings, so the crystal may be unstable against one.", "The hull is built from a list of measured and predicted phases of these elements, in the same method. Most of those were relaxed by a learned potential and then loosely by DFT, which in a few left the potential's cell as it was.", "A label such as S1 counts that element's sites, in the structure's order.", "The formation energy is relative to bcc K, bcc Li, hcp Mg and orthorhombic S₈.", "The gap in r²SCAN is typically 20 to 30% too narrow, by our tests."], "structure": {"cell": {"a": 13.087, "b": 4.123, "c": 8.89, "beta": 99.12}, "sites": [["K", "4i", 0.1626, 0, 0.1583], ["Li", "4i", 0.1853, 0, 0.5553], ["Mg", "4i", 0.4441, 0, 0.3254], ["S", "4i", 0.1234, 0, 0.802], ["S", "4i", 0.3722, 0, 0.5722]], "relaxed_in": "r²SCAN", "before_relaxation": {"source": "a calculated one from the Alexandria database", "space_group": "C2/m", "cell": {"a": 13.19, "b": 4.14, "c": 8.956, "beta": 98.97}, "sites": [["K", "4i", 0.1624, 0, 0.1574], ["Li", "4i", 0.1856, 0, 0.5568], ["Mg", "4i", 0.4444, 0, 0.3259], ["S", "4i", 0.1229, 0, 0.802], ["S", "4i", 0.3721, 0, 0.5725]]}}, "values": {"formation_energy_eV_per_atom": -1.553, "energy_above_hull_meV_per_atom": 5, "cohesive_energy_eV_per_atom": 3.56, "band_gap_eV": 3.6, "gap_is_direct": true, "least_direct_gap_eV": 3.6, "density_g_per_cm3": 1.89, "volume_Å3_per_atom": 23.68, "magnetic_order": "none", "dimensions_of_bonding": 3, "is_polar": false, "nearest_neighbours_Å": {"Li–S": 2.41, "Mg–S": 2.43, "K–S": 3.13}, "neighbours": {"K": "6 S at 3.13 to 3.81 Å, 3 Li (1 at 3.49 and 2 at 3.62 Å) and 1 Mg at 3.75 Å [1 more S at 4.23 Å]", "Li": "4 S (2 at 2.41, 1 at 2.43 and 1 at 2.46 Å) [LiS₄ tetrahedron, angles 105 to 117°]", "Mg": "4 S (1 at 2.43, 2 at 2.45 and 1 at 2.52 Å) [MgS₄ tetrahedron, angles 99 to 116°]", "S1": "2 Mg at 2.45 Å, 1 Li at 2.46 Å and 4 K (1 at 3.13, 2 at 3.45 and 1 at 3.81 Å)", "S2": "3 Li (2 at 2.41 and 1 at 2.43 Å), 2 Mg at 2.43 and 2.52 Å and 2 K at 3.25 Å"}, "shortest_distances_of_other_pairs_Å": {"Li–Li": 2.93, "Li–Mg": 2.97, "Mg–Mg": 3.22}, "lowest_mixture_of_other_formulas": [{"formula": "K2MgS2", "space_group": "Ibam", "share_of_atoms": 0.5, "formation_energy_eV_per_atom": -1.517, "structure_is_by_analogy": true}, {"formula": "Li2S", "space_group": "Fm-3m", "share_of_atoms": 0.3, "formation_energy_eV_per_atom": -1.511, "structure_is_from": "the Materials Project"}, {"formula": "MgS", "space_group": "Fm-3m", "share_of_atoms": 0.2, "formation_energy_eV_per_atom": -1.677, "structure_is_from": "the Materials Project"}], "energy_above_that_mixture_meV_per_atom": -6}, "notes_on_the_results": {"notes": ["Through its 4 S, Li shares edges with 2 Li and 2 Mg, and corners with 2 Li (Li–S–Li 117°) and 4 Mg. Through its 4 S, Mg shares edges with 2 Li and 1 Mg, and corners with 4 Li and 2 Mg (Mg–S–Mg 115°). That count leaves out K.", "The crystal lies 5 meV per atom above another structure of this formula, one from Alexandria in space group I-4m2. That structure has a formation energy of −1.558 eV per atom and 22.2 Å³ per atom, and is listed with 5 atoms in its primitive cell. On its own mesh of k-points, that structure's gap is 3.8 eV in r²SCAN.", "No moments survive from a start with parallel spins.", "The band gap is direct, at Γ."]}, "run_times": {"relaxation_and_ground_state": ["The learned potential PET-MAD, first guess at the structure, which DFT may not use (10 atoms): 11 s on 4 vCPUs (AMD EPYC).", "r²SCAN single point, 2 runs (10 atoms): 20 s (48 k-points, spin-polarised) and 23 s (200 k-points) on 4 vCPUs (Intel Xeon).", "r²SCAN relaxation (10 atoms, 48 k-points, 4 steps): 10 s on 4 vCPUs (AMD EPYC).", "r²SCAN single point with band energies (10 atoms, 48 k-points, bands at 98 k-points): 9 s on 16 vCPUs (Intel Xeon).", "r²SCAN single point with band energies (10 atoms, 48 k-points, bands at 21 k-points): 13 s on 4 vCPUs (Intel Xeon).", "Together these used 7.5 vCPU-minutes."]}}